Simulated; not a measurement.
{"formula": "MgV3O8", "space_group": "C2/c", "property": "band gap", "method": {"name": "HSE06, without phonons or spin–orbit coupling", "program": "dft", "known_error": "In our tests on seven magnetic oxides of Ti or V, HSE06's gap was 0.9 to 2.2 eV wider than the measured one."}, "notes": ["HSE06's band edges were sought on its k-mesh, at points where the ground state's bands lie at or near their edges, and where its own levels pointed to a narrower gap. So a place that symmetry doesn't fix is usually taken from those bands, and is only rough.", "Excitations within a partly filled d shell can absorb light far below this gap.", "Coordinates of k are in the reciprocal axes of the conventional cell.", "The remaining notes are on the crystal's structure and ground state.", "r²SCAN+U can choose the wrong magnetic order, or give one to a crystal that really has none.", "A U can give moments to a compound with one d electron that really has none, as it does the metal SrVO₃, and VO₂, whose ions really pair."], "caution": "The crystal's structure or ground state is in some doubt; see the notes after the results.", "structure": {"cell": {"a": 10.349, "b": 8.544, "c": 13.737, "beta": 101.5}, "sites": [["Mg", "8f", 0.216, 0.0647, 0.3516], ["V", "8f", 0.0161, 0.2569, 0.8882], ["V", "8f", 0.079, 0.2504, 0.1452], ["V", "8f", 0.2206, 0.4287, 0.3681], ["O", "8f", 0.0737, 0.2668, 0.0202], ["O", "8f", 0.079, 0.417, 0.8451], ["O", "8f", 0.0795, 0.0977, 0.8521], ["O", "8f", 0.0874, 0.2526, 0.344], ["O", "8f", 0.1559, 0.2504, 0.6422], ["O", "8f", 0.1627, 0.0813, 0.1846], ["O", "8f", 0.1646, 0.4055, 0.1973], ["O", "8f", 0.2478, 0.0571, 0.5117]], "relaxed_in": "r²SCAN+U (U = 1 eV on V)", "starting_structure": "a calculated one from the Alexandria database"}, "values": {"band_gap_eV": 2.94, "gap_type": "indirect, but nearly direct", "valence_top_at": "Γ", "conduction_bottom_at": "near k = (0, 0.5, 0)", "least_direct_gap_eV": 2.95, "least_direct_gap_at": "Γ", "sizes_of_the_largest_moments_within_atomic_spheres_μB": {"V": 0.71, "O": 0.1}}, "ground_state": {"method": "r²SCAN+U", "program": "dft", "energy_above_hull_meV_per_atom": 4, "band_gap_eV": 1.62, "magnetic_order": "antiferromagnetic", "kind_of_order_is_decided_in_this_method": false}, "notes_on_the_results": {"notes": ["The remaining notes are on the crystal's structure and ground state.", "The magnetic order is undecided, since the lowest states are too close to rank with confidence.", "The gap depends on the order: in r²SCAN+U and on the same k-points, another state, with a net moment of 1.0 μB per formula unit, has a gap that is 0.06 eV narrower."]}, "run_times": {"this_property": ["HSE06 single point with band energies (48 atoms, 16 k-points, bands at 3 k-points, spin-polarised): 2.2 min on 32 vCPUs (AMD EPYC)."]}}